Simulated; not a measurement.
{"formula": "Zr4Co3Zn", "space_group": "Pmm2", "property": "relaxed structure and formation energy", "method": {"name": "r²SCAN", "program": "dft", "known_error": "On magnetic metals in our tests, it missed measured formation enthalpies by 0.08 eV per atom and volumes by 2% on average. Its competing phases and elements may have used any of our builds. Put on one zero, their energies agreed within 0.13 meV per atom in nine of ten, but about one magnetic run in fifty ended in another state."}, "notes": ["A learned potential took the relaxation's first steps, and DFT finished it. No distortion of lower symmetry was looked for, except any that an order of spins or orbitals brings, so the crystal may be unstable against one.", "The hull is built from a list of measured and predicted phases of these elements, in the same method. Most of those were relaxed by a learned potential and then loosely by DFT, which in a few left the potential's cell as it was.", "In our tests the cohesive energies of 22 transition metals missed by 0.4 eV per atom on average, and a compound carries its elements' errors in proportion.", "The states at the Fermi level are averaged over about 0.1 eV.", "A label such as Zr1 counts that element's sites, in the structure's order.", "The formation energy is relative to ω-Zr (lower in r²SCAN than its usual form), ferromagnetic fcc Co (lower in r²SCAN than its usual form) and hcp Zn.", "Our list of phases has no other structure of this formula, so none was compared.", "r²SCAN puts the magnetic metals Cr, Fe and Co too low in energy beside many of their compounds, so one that has been made can seem unstable, most of all where that element is among its competing phases. In our tests, the formation energies of CoSb, Co₂P, Zr₂Co, HfCo₂, FeGe, FeSi and Cr₃Si lay about 0.1 to 0.2 eV per atom above measured ones, but those of Pt's alloys with Cr or Fe (CrPt₃, FePt, FePt₃ and Fe₃Pt) lay about as far below.", "r²SCAN can give a metal moments that are too large, or that the real one lacks, and can choose the wrong order."], "caution": "Some of these results are doubtful; see the notes after them.", "values": {"formation_energy_eV_per_atom": -0.229, "energy_above_hull_meV_per_atom": 90, "cohesive_energy_eV_per_atom": 5.03, "band_gap_eV": 0.0, "states_at_fermi_level_per_eV_per_atom": 0.61, "unenhanced_sommerfeld_coefficient_mJ_per_K2_per_mol_of_atoms": 1.44, "density_g_per_cm3": 7.41, "volume_Å3_per_atom": 17.01, "magnetic_order": "antiferromagnetic", "kind_of_order_is_decided_in_this_method": true, "net_moment_μB_per_formula_unit": 0.0, "dimensions_of_bonding": 3, "is_polar": true, "nearest_neighbours_Å": {"Zr–Co": 2.58, "Co–Zn": 2.62}, "neighbours": {"Zr1": "3 Co (1 at 2.63 and 2 at 2.79 Å), 4 Zn at 2.76 Å and 6 Zr (2 at 3.23 and 4 at 3.48 Å)", "Zr2": "5 Co (1 at 2.58 and 4 at 2.76 Å), 2 Zn at 2.80 Å and 6 Zr (2 at 3.23 and 4 at 3.38 Å)", "Zr3": "7 Co (4 at 2.71, 2 at 2.75 and 1 at 2.83 Å) and 8 Zr (2 at 3.23, 2 at 3.37 and 4 at 3.38 Å)", "Zr4": "6 Co (2 at 2.67 and 4 at 2.69 Å), 1 Zn at 2.97 Å and 8 Zr (2 at 3.23, 2 at 3.37 and 4 at 3.48 Å)", "Co1 and Co2": "7 Zr at 2.58 to 2.75 Å and 2 Co at 2.73 Å", "Co3": "2 Zn at 2.62 Å, 7 Zr (4 at 2.76, 2 at 2.79 and 1 at 2.83 Å) and 2 Co at 3.23 Å", "Zn": "2 Co at 2.62 Å, 7 Zr (4 at 2.76, 2 at 2.80 and 1 at 2.97 Å) and 2 Zn at 3.23 Å"}, "lowest_mixture_of_other_formulas": [{"formula": "ZrCo", "space_group": "Pm-3m", "share_of_atoms": 0.75, "formation_energy_eV_per_atom": -0.318, "structure_is_from": "the Materials Project"}, {"formula": "ZrZn", "space_group": "Pm-3m", "share_of_atoms": 0.25, "formation_energy_eV_per_atom": -0.322, "structure_is_from": "the Materials Project"}], "energy_above_that_mixture_meV_per_atom": 90}, "structure": {"cell": {"a": 3.229, "b": 4.234, "c": 9.953}, "sites": [["Zr", "1a", 0, 0, 0], ["Zr", "1b", 0, 0.5, 0.3031], ["Zr", "1c", 0.5, 0, 0.5123], ["Zr", "1d", 0.5, 0.5, 0.7754], ["Co", "1a", 0, 0, 0.7355], ["Co", "1b", 0, 0.5, 0.5621], ["Co", "1c", 0.5, 0, 0.2282], ["Zn", "1d", 0.5, 0.5, 0.0733]], "relaxed_in": "r²SCAN", "before_relaxation": {"source": "a calculated one from the Alexandria database", "space_group": "Pmm2", "cell": {"a": 3.322, "b": 4.144, "c": 9.921}, "sites": [["Zr", "1a", 0, 0, 0], ["Zr", "1b", 0, 0.5, 0.3055], ["Zr", "1c", 0.5, 0, 0.5133], ["Zr", "1d", 0.5, 0.5, 0.7799], ["Co", "1a", 0, 0, 0.7354], ["Co", "1b", 0, 0.5, 0.5681], ["Co", "1c", 0.5, 0, 0.2358], ["Zn", "1d", 0.5, 0.5, 0.0771]]}}, "notes_on_the_results": {"notes": ["In its magnetic order, a distortion shifts atoms by up to 0.01 Å, which is averaged out in the structure that is given."]}, "run_times": {"relaxation_and_ground_state": ["The learned potential PET-OMat, first guess at the structure, which DFT may not use (8 atoms): 9 s on 4 vCPUs (AMD EPYC).", "r²SCAN single point (8 atoms, 72 k-points, spin-polarised): 5.2 min on 4 vCPUs (AMD EPYC).", "r²SCAN single point (16 atoms, 168 k-points, spin-polarised, light settings): 6.2 min on 16 vCPUs (AMD EPYC).", "r²SCAN relaxation, 3 runs (spin-polarised): from 24 s (8 atoms, 270 k-points, 6 steps) to 52 s (8 atoms, 648 k-points, 5 steps) on 16 vCPUs (AMD EPYC), summing to 2.1 min.", "r²SCAN single point, 8 runs (8 atoms, light settings): from 17 s (324 k-points) to 45 s (324 k-points, spin-polarised) on 4 vCPUs (AMD EPYC), summing to 4.8 min.", "r²SCAN single point, 13 runs (spin-polarised): from 23 s (16 atoms, 162 k-points, light settings) to 73 s (16 atoms, 180 k-points, light settings) on 16 vCPUs (AMD EPYC), summing to 7.3 min.", "r²SCAN single point with band energies (16 atoms, 352 k-points, bands at 244 k-points, spin-polarised): 2.1 min on 16 vCPUs (AMD EPYC).", "Together these used 5.4 vCPU-hours."]}}